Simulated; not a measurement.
{"conductor": "Ru (hcp)", "grain_boundary": "asymmetric 53° boundary (12 -10 -2 3)/(-4 -6 10 13)", "guest": "C", "series": ["One C atom in each repeat of the asymmetric 53° boundary (12 -10 -2 3)/(-4 -6 10 13) of Ru (hcp)"], "method_of_the_energies": "Plane-wave PAW DFT in our DFT code, at 0 K, without vibrations or spin–orbit coupling. The periodic cell has 288 atoms, and two boundaries about 15 Å apart, which an inversion makes alike. r²SCAN relaxed its atoms (to 0.015 eV/Å, on a coarser mesh, and without the program's test for saddles) and its third vector. The energies are single points on a mesh of 16 k-points in the whole zone, in a single layer along the normal, with a Gaussian smearing of 0.15 eV extrapolated to none, and with the search for lower electronic states on. Those in PBEsol and RPBE are on r²SCAN's structures, scaled evenly to each method's own bulk volume. The plane waves fade out smoothly around 540 eV in r²SCAN, 510 eV in PBEsol and 510 eV in RPBE. The segregation energy is the cost of moving the guest to the boundary from the perfect crystal, so a negative one favours the boundary. In the perfect crystal the guest has the lowest of 3 forms that r²SCAN relaxed, in holes that a learned potential proposed or in an atom's place. That cell is fixed, and has 144 sites and 66 k-points. Any of the host's atoms that are gained or lost count at the bulk's energy. The clean boundary has the same cutoffs and k-points.", "method_of_the_resistance": "Landauer transmission at zero bias between two semi-infinite perfect crystals, from plane-wave PAW DFT in our DFT code, in r²SCAN, PBEsol and LAK (the meta-GGA of Lebeda, Aschebrock and Kümmel), all on one structure. The junction's potential comes from a slab of 432 atoms, with about 15 Å or more of each crystal, k-points that span 38 Å or more, a Gaussian smearing of 0.1 eV and no search for lower electronic states. Each crystal's potential comes from a bulk run of its own. The plane waves fade out smoothly around 540 eV in r²SCAN, 510 eV in PBEsol and 570 eV in LAK. The conductance per area, G, is averaged over the electrons' energies at 300 K, with the atoms at rest, and is summed over 42 inequivalent k-points in r²SCAN, on a fixed mesh of 10×8. With G₁ and G₂ the perfect crystals' ballistic conductances, the specific resistance is 1/G − (1/G₁ + 1/G₂)/2, a formula that takes the arriving electrons' directions to be randomised. 1 fΩ m² is 10⁻¹⁵ Ω m². The junction is one boundary of the periodic cell, cut midway to the next on each side, and not relaxed again. The program's second, refined self-consistent run was left out.", "structure_found_by": "The clean boundary is the lowest that r²SCAN relaxed after a search on learned potentials. The learned potential PET-MAD relaxed one C atom in each of 181 of the boundary's holes, which gave 123 unlike sites that lie within 4 Å of its plane and beside a disturbed atom. This series takes that potential's three lowest, and others spread evenly over its ranks. This one was number 104 from the lowest, and r²SCAN relaxed it, with no annealing. The guests repeat with the cell.", "tests": "For three lone O and C atoms at such boundaries in Ru and Cu, finer meshes at the boundary changed the segregation energy by at most 0.025 eV (2.5%). A finer sum over k-points, with 15 Å of each crystal in place of 11, changed the added resistance by at most 3% of itself. Thicker grains weren't tested with a guest. Without one, grains about 1.7 times as thick changed the resistance by 7% in MoSi2, by 4% in Cu and by under 2% in seven other conductors. On 15 ordered grain boundaries in 11 conductors, 25 Å of each crystal in the slab changed the resistance by at most 0.5%. As a second code, SIESTA with TBtrans repeated 21 of our smaller general boundaries and faults in PBEsol, on the same structures and by the same formula. Of those, 9 had guests, and all were drawn at random. Our DFT code's whole resistance differed from SIESTA's by a median 0.9%, and by at most 19%.", "lab_check": "We found no usable measurement of what a known amount of an impurity adds to a boundary's resistance. On elemental metals' clean boundaries this method missed its lab check, as in earlier studies, since real polycrystals resisted up to several times as much. These energies haven't been compared with measurements.", "geometry": {"chosen": "At random, from the boundaries with unlike planes on the two sides that fit a small periodic cell, are turned by over 15° and lie over 10° from a symmetric one. It stands for a general boundary, but isn't a draw from a real film's.", "lower grain": {"plane": "(12 -10 -2 3)", "along_x": "[-1 -4 5 -6]"}, "upper grain": {"plane": "(-4 -6 10 13)", "along_x": "[-1 -4 5 -6]"}, "disorientation_deg": 53, "that_smallest_equivalent_rotation's_axis_from_the_boundary's_normal_deg": 54, "largest_strain_of_either_grain_in_the_plane_percent": 0.12, "r²SCAN_lattice_constants_A": [2.704, 2.704, 4.262]}, "guests_per_nm2": 0.77, "segregation_energy_eV": {"r²SCAN": 0.24, "PBEsol": 0.26, "RPBE": 0.22}, "resistance": {"r²SCAN": {"specific_resistance_fOhm_m2": 0.77, "conductance_per_fOhm_m2": 0.7139, "perfect_crystal's_ballistic_conductance_per_fOhm_m2": {"lower grain": 1.47, "upper grain": 1.73}, "percent_of_channels_reflected": {"lower grain": 51.3, "upper grain": 58.6}, "percent_that_must_reflect_for_want_of_a_channel_at_the_same_wavevector_of_this_cell": {"lower grain": 0.0, "upper grain": 15.0}, "change_in_the_resistance_on_every_other_k_point_percent": 0.9}, "PBEsol": {"specific_resistance_fOhm_m2": 0.77, "conductance_per_fOhm_m2": 0.7124, "perfect_crystal's_ballistic_conductance_per_fOhm_m2": {"lower grain": 1.46, "upper grain": 1.72}, "percent_of_channels_reflected": {"lower grain": 51.2, "upper grain": 58.5}, "percent_that_must_reflect_for_want_of_a_channel_at_the_same_wavevector_of_this_cell": {"lower grain": 0.0, "upper grain": 15.0}, "change_in_the_resistance_on_every_other_k_point_percent": 0.6}, "LAK": {"specific_resistance_fOhm_m2": 0.779, "conductance_per_fOhm_m2": 0.7101, "perfect_crystal's_ballistic_conductance_per_fOhm_m2": {"lower grain": 1.47, "upper grain": 1.73}, "percent_of_channels_reflected": {"lower grain": 51.6, "upper grain": 58.9}, "percent_that_must_reflect_for_want_of_a_channel_at_the_same_wavevector_of_this_cell": {"lower grain": 0.0, "upper grain": 15.0}, "change_in_the_resistance_on_every_other_k_point_percent": 0.9}}, "its_range_across_methods_as_percent_of_their_mean": 1.1, "resistivity_that_one_such_boundary_across_a_line_every_10_nm_would_add_uOhm_cm": {"r²SCAN": 7.7, "PBEsol": 7.7, "LAK": 7.79}, "the_clean_boundary": {"r²SCAN_energy_J_m2": 2.04, "specific_resistance_fOhm_m2": {"r²SCAN": 0.787, "PBEsol": 0.787, "LAK": 0.795}}, "added_resistance": {"fOhm_m2": {"r²SCAN": -0.017, "PBEsol": -0.017, "LAK": -0.017}, "as_percent_of_the_clean": {"r²SCAN": -2.1, "PBEsol": -2.2, "LAK": -2.1}, "agreement": "Every method has the resistance fall.", "fOhm_m2_on_every_other_k_point": {"r²SCAN": -0.016, "PBEsol": -0.017, "LAK": -0.016}}, "the_boundary": {"about": "In r²SCAN, against the perfect crystal with as many atoms. An atom is disturbed if its dozen or so nearest neighbours lie, as a root mean square, over 0.26 Å from their places on either side. Those counts, the distances and the holes are of the host's atoms alone. A guest's neighbours reach to 1.25 times its shortest bond to another element, allowing for the atoms' sizes.", "guests": [{"height_over_the_boundary's_plane_A": -3.0, "neighbours_A": [["Ru", 1.93], ["Ru", 1.99], ["Ru", 1.99], ["Ru", 2.0], ["Ru", 2.01], ["Ru", 2.04]], "Voronoi_volume_A3": 7.9, "Bader_charge_e": -0.88}], "the_guest_in_the_bulk": {"sort": "an added atom", "neighbours_A": [["Ru", 2.0], ["Ru", 2.0], ["Ru", 2.0], ["Ru", 2.0], ["Ru", 2.0], ["Ru", 2.0]], "Voronoi_volume_A3": 8.0, "Bader_charge_e": -0.9}, "farthest_that_a_host_atom_moved_A": 0.2, "with_the_guests": {"repeat's_area_A2": 129.8, "excess_volume_A3_per_A2": 0.28, "disturbed_atoms_per_nm2": 33.9, "thickness_of_their_layer_A": 5.7, "change_in_pairs_within_3.24_A_per_nm2": {"Ru–Ru": -15.4}, "shortest_distances_A": {"Ru–Ru": {"here": 2.34, "in_the_bulk": 2.64}}, "roomiest_hole's_distance_to_its_atoms_A": {"here": 2.18, "in_the_bulk": 1.89}}, "clean": {"repeat's_area_A2": 129.8, "excess_volume_A3_per_A2": 0.25, "disturbed_atoms_per_nm2": 33.9, "thickness_of_their_layer_A": 5.7, "change_in_pairs_within_3.24_A_per_nm2": {"Ru–Ru": -14.6}, "shortest_distances_A": {"Ru–Ru": {"here": 2.32, "in_the_bulk": 2.64}}, "roomiest_hole's_distance_to_its_atoms_A": {"here": 2.17, "in_the_bulk": 1.89}}}, "structure": {"repeat_in_the_plane_A": [[11.129, 0.0, 0.0], [1.6223, 11.665, 0.0]], "lower_crystal": {"fills_the_heights_below_A": 0.0, "vectors_A": [[11.129, 0.0, 0.0], [1.6223, 11.665, 0.0], [-1.6306, -4.7782, 0.208]], "atoms_A": [["Ru", 2.94, 4.907, -0.087], ["Ru", 1.634, 3.527, 1.751]]}, "atoms_between_A": [["Ru", 9.809, 6.749, 0.092], ["Ru", 1.312, 0.133, 0.132], ["Ru", 8.191, 1.973, 0.282], ["Ru", 1.294, 7.015, 0.344], ["Ru", 10.816, 2.247, 0.498], ["Ru", 8.168, 8.86, 0.527], ["Ru", 6.549, 4.089, 0.675], ["Ru", 10.774, 9.109, 0.76], ["Ru", 6.517, 10.975, 0.925], ["Ru", 9.168, 4.347, 0.93], ["Ru", 4.905, 6.186, 1.138], ["Ru", 9.118, 11.202, 1.182], ["Ru", 3.293, 1.422, 1.299], ["Ru", 7.53, 6.457, 1.376], ["Ru", 5.869, 1.676, 1.561], ["Ru", 3.255, 8.318, 1.58], ["Ru", 1.664, 3.544, 1.74], ["Ru", 5.873, 8.569, 1.791], ["Ru", 1.61, 10.383, 1.951], ["Ru", 4.288, 3.763, 1.981], ["Ru", 11.144, 5.672, 2.177], ["Ru", 4.229, 10.683, 2.251], ["Ru", 9.442, 0.829, 2.272], ["Ru", 2.619, 5.907, 2.447], ["Ru", 1.053, 1.104, 2.577], ["Ru", 9.498, 7.744, 2.644], ["Ru", 7.808, 2.979, 2.762], ["Ru", 12.098, 8.01, 2.868], ["Ru", 10.463, 3.331, 3.007], ["Ru", 7.836, 9.842, 3.041], ["Ru", 6.249, 5.05, 3.217], ["Ru", 10.453, 10.086, 3.29], ["Ru", 8.869, 5.295, 3.425], ["Ru", 4.563, 0.303, 3.456], ["Ru", 7.112, 0.533, 3.606], ["Ru", 4.576, 7.184, 3.632], ["C", 10.577, 1.473, 3.777], ["Ru", 2.988, 2.371, 3.822], ["Ru", 7.162, 7.488, 3.823], ["Ru", 5.584, 2.625, 4.09], ["Ru", 2.89, 9.272, 4.12], ["Ru", 1.357, 4.529, 4.3], ["Ru", 5.536, 9.538, 4.326], ["Ru", 4.003, 4.78, 4.416], ["Ru", 12.438, 11.292, 4.494], ["Ru", 10.885, 6.631, 4.727], ["Ru", 8.949, 1.82, 4.759], ["Ru", 3.899, 11.627, 4.772], ["Ru", 2.304, 6.866, 4.969], ["Ru", 9.136, 8.769, 5.111], ["Ru", 0.72, 2.151, 5.146], ["Ru", 7.552, 3.901, 5.366], ["Ru", 7.442, 10.866, 5.532], ["Ru", 11.72, 8.973, 5.581], ["Ru", 10.178, 4.26, 5.624], ["Ru", 8.511, 6.364, 5.651], ["Ru", 5.939, 6.078, 5.659], ["Ru", 9.976, 11.13, 5.713], ["Ru", 4.275, 1.253, 5.958], ["Ru", 4.244, 8.103, 6.064], ["Ru", 2.872, 3.352, 6.185], ["Ru", 6.928, 8.519, 6.535], ["Ru", 5.405, 3.549, 6.684], ["Ru", 0.483, 0.368, 6.802], ["Ru", 5.0, 10.408, 6.808], ["Ru", 3.783, 5.569, 6.847], ["Ru", 6.826, 1.349, 6.885], ["Ru", 1.239, 5.264, 6.919], ["Ru", 9.368, 1.833, 7.092], ["Ru", 2.433, 9.604, 7.305], ["Ru", 10.147, 6.354, 7.451], ["Ru", 7.522, 5.956, 7.78], ["Ru", 11.231, 10.802, 7.785], ["Ru", 8.554, 10.505, 7.894], ["Ru", 1.596, 2.41, 7.903], ["Ru", 5.296, 7.216, 8.128], ["Ru", 10.493, 3.834, 8.183], ["Ru", 2.604, 7.143, 8.266], ["Ru", 7.825, 3.508, 8.317], ["Ru", 4.708, 0.209, 8.377], ["Ru", 11.456, 8.342, 8.472], ["Ru", 3.686, 11.634, 8.666], ["Ru", 8.805, 8.065, 8.796], ["Ru", 5.522, 4.762, 8.88], ["Ru", 2.91, 4.485, 9.011], ["Ru", 10.816, 1.147, 9.104], ["Ru", 6.568, 9.356, 9.128], ["Ru", 8.207, 0.902, 9.181], ["Ru", 3.971, 9.081, 9.432], ["Ru", 11.841, 5.775, 9.47], ["Ru", 5.932, 2.211, 9.522], ["Ru", 9.223, 5.481, 9.719], ["Ru", 3.291, 1.976, 9.85], ["Ru", 1.717, 10.318, 9.852], ["Ru", 10.213, 10.036, 10.04], ["Ru", 6.91, 6.766, 10.117], ["Ru", 1.001, 3.22, 10.261], ["Ru", 4.249, 6.519, 10.337], ["Ru", 7.895, 11.297, 10.413], ["Ru", 9.489, 2.948, 10.487], ["Ru", 1.975, 7.791, 10.674], ["Ru", 5.302, 11.065, 10.697], ["Ru", 7.221, 4.203, 10.871], ["Ru", 10.487, 7.517, 10.884], ["Ru", 4.622, 3.932, 11.118], ["Ru", 1.359, 0.662, 11.122], ["Ru", 8.212, 8.779, 11.252], ["Ru", 9.867, 0.374, 11.346], ["Ru", 2.323, 5.201, 11.506], ["Ru", 5.594, 8.526, 11.533], ["Ru", 7.557, 1.653, 11.641], ["Ru", 10.834, 4.952, 11.769], ["Ru", 3.335, 9.772, 11.898], ["Ru", 4.954, 1.4, 11.927], ["Ru", 8.554, 6.215, 12.143], ["Ru", 11.815, 9.514, 12.158], ["Ru", 2.662, 2.66, 12.326], ["Ru", 5.932, 5.951, 12.381], ["Ru", 9.52, 10.767, 12.533], ["Ru", 11.162, 2.404, 12.574], ["Ru", 3.631, 7.227, 12.757], ["Ru", 6.923, 10.516, 12.762], ["Ru", 8.879, 3.656, 12.945], ["Ru", 1.011, 6.963, 12.99], ["Ru", 3.009, 0.114, 13.157], ["Ru", 6.255, 3.408, 13.19], ["Ru", 9.851, 8.227, 13.359], ["Ru", 1.999, 11.511, 13.406], ["Ru", 3.964, 4.669, 13.587], ["Ru", 7.232, 7.97, 13.604], ["Ru", 9.197, 1.117, 13.786], ["Ru", 1.362, 4.403, 13.821], ["Ru", 4.95, 9.23, 13.991], ["Ru", 6.599, 0.862, 14.005], ["Ru", 10.194, 5.67, 14.212], ["Ru", 2.327, 8.97, 14.236], ["Ru", 4.307, 2.12, 14.392], ["Ru", 7.579, 5.412, 14.45], ["Ru", 11.166, 10.228, 14.613], ["Ru", 1.679, 1.86, 14.653], ["Ru", 5.275, 6.674, 14.829], ["Ru", 8.551, 9.971, 14.857], ["Ru", 10.523, 3.123, 15.029], ["Ru", 2.656, 6.417, 15.069]], "upper_crystal": {"fills_the_heights_above_A": 15.15, "vectors_A": [[11.129, 0.0, 0.0], [1.6223, 11.665, 0.0], [-5.8868, -3.5539, 0.2078]], "atoms_A": [["Ru", 3.971, 4.668, 13.574], ["Ru", 2.664, 6.417, 15.064]]}}, "run_times": ["relaxations of the guest in the boundary's holes, on the learned potential PET-MAD (288 atoms): 882 s on 32 vCPUs (AMD EPYC).", "r²SCAN relaxation of the boundary with its guest, in our DFT code (288 atoms): 23 s on one H200.", "r²SCAN single points of the grains' perfect crystals, in our DFT code, 2 runs (2 atoms): 6 to 27 s each on one H200.", "r²SCAN relaxation of the clean boundary, in our DFT code (286 atoms): 12 s on one H200.", "relaxations of the guest in the perfect crystal's holes, on the learned potential PET-MAD (145 atoms): 63 s on 16 vCPUs (Intel Xeon).", "r²SCAN relaxation of the guest in the perfect crystal, in our DFT code, 3 runs (144 to 145 atoms): 190 to 307 s each on 16 vCPUs (AMD EPYC).", "r²SCAN single point of the perfect supercell, in our DFT code (144 atoms): 56 s on 16 vCPUs (AMD EPYC).", "r²SCAN single point of the guest in the perfect crystal, in our DFT code (145 atoms): 96 s on one H200.", "r²SCAN single point of the perfect supercell, in our DFT code (144 atoms): 72 s on one H200.", "PBEsol relaxation of the bulk, in our DFT code (2 atoms): 8 s on 16 vCPUs (AMD EPYC).", "PBEsol single point of the guest in the perfect crystal, in our DFT code (145 atoms): 54 s on one H200.", "PBEsol single point of the perfect supercell, in our DFT code (144 atoms): 40 s on one H200.", "RPBE relaxation of the bulk, in our DFT code (2 atoms): 9 s on 16 vCPUs (AMD EPYC).", "RPBE single point of the guest in the perfect crystal, in our DFT code (145 atoms): 67 s on one H200.", "RPBE single point of the perfect supercell, in our DFT code (144 atoms): 44 s on one H200.", "r²SCAN single point of the bicrystal with its guests, in our DFT code (288 atoms): 125 s on one H200.", "PBEsol single point of the bicrystal with its guests, in our DFT code (288 atoms): 58 s on one H200.", "PBEsol single points of the grains' perfect crystals, in our DFT code (2 atoms): 13 s on one H200.", "RPBE single point of the bicrystal with its guests, in our DFT code (288 atoms): 73 s on one H200.", "RPBE single points of the grains' perfect crystals, in our DFT code (2 atoms): 12 s on one H200.", "r²SCAN single point of the bicrystal, in our DFT code (286 atoms): 119 s on one H200.", "PBEsol single point of the bicrystal, in our DFT code (286 atoms): 53 s on one H200.", "RPBE single point of the bicrystal, in our DFT code (286 atoms): 68 s on one H200.", "r²SCAN transmission in our DFT code, 2 runs (431 to 432 atoms): 468 to 491 s each on one H200.", "PBEsol transmission in our DFT code, 2 runs (431 to 432 atoms): 419 to 444 s each on one H200.", "LAK transmission in our DFT code, 2 runs (431 to 432 atoms): 505 to 518 s each on one H200.", "r²SCAN relaxation of the boundary with its guests taken out again, in our DFT code (286 atoms): 18 s on one H200."]}